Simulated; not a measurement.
{"formula": "PbTaSe2", "space_group": "P-6m2", "property": "electric field gradients and quadrupole couplings", "method": {"name": "r²SCAN", "program": "dft", "known_error": "In our tests on 74 crystals, 83 quadrupole couplings of various elements lay typically 10% from the measured ones, and within 25% four times in five, though small ones can be far off."}, "notes": ["The gradients are for atoms at rest. Vzz is the tensor's principal value of largest size. A coupling is the size of eQVzz/h, for the isotope's tabulated quadrupole moment Q (Stone, IAEA, INDC(NDS)-0833, 2021).", "Spin–orbit coupling is left out, which can move the gradients at and beside Pb and Ta. In our tests it moved some heavy elements' by next to nothing, and Bi's in Bi₂Se₃ by over half.", "We haven't compared a gradient at Pb with measurement, so the known error doesn't cover it."], "caution": "Some of these results are doubtful; see the notes after them.", "structure": {"cell": {"a": 3.468, "c": 9.415}, "sites": [["Pb", "1a", 0, 0, 0], ["Ta", "1d", "1/3", "2/3", 0.5], ["Se", "2g", 0, 0, 0.325]], "relaxed_in": "r²SCAN", "starting_structure": "a measured one from the Crystallography Open Database"}, "values": {"sites": {"Pb": {"Vzz_1e21_V_per_m2": 42.6, "asymmetry": 0.0}, "Ta": {"Vzz_1e21_V_per_m2": -12.1, "asymmetry": 0.0, "Vzz_axis": "along c", "isotope": "181Ta", "quadrupole_coupling_size_MHz": 927, "highest_NQR_line_MHz": 199}, "Se": {"Vzz_1e21_V_per_m2": 3.12, "asymmetry": 0.0}}}, "ground_state": {"method": "r²SCAN", "program": "dft", "energy_above_hull_meV_per_atom": 0, "magnetic_order": "none"}, "notes_on_the_results": {"notes": ["By Löwdin's projections, Ta's d orbitals hold 4.02 electrons, and dxy + dx²−y² − (dxz + dyz)/2 − dz² is −0.04, with z along the axis of Vzz. These counts move charge from anions to cations, so they compare only between sites with like neighbours, and to about 0.03 electron. A positive imbalance makes Vzz more positive, but uneven p orbitals, which aren't counted, often outweigh it.", "At Pb and Se, a coarser mesh of k-points may change the gradient by up to a quarter, or by 0.04 × 10²¹ V/m² where it is small."]}, "run_times": {"this_property": ["r²SCAN single point with electric field gradients (4 atoms, 12,288 k-points): 16 s on 16 vCPUs (AMD EPYC).", "r²SCAN single point with electric field gradients (4 atoms, 5,184 k-points): 21 s on 4 vCPUs (AMD EPYC).", "r²SCAN single point (4 atoms, 2,527 k-points): 12 s on 4 vCPUs (AMD EPYC).", "Together these used 6.5 vCPU-minutes."]}}